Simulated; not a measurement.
{"formula": "Mg4VO5", "space_group": "I4/m", "property": "lattice thermal conductivity", "of": {"temperature_K": 300}, "method": {"name": "the phonons' Boltzmann equation with three-phonon, four-phonon and isotope scattering but none by spins, and wave-like tunnelling between branches, on forces from r²SCAN+U", "program": "The DFT code, phono3py 4.13 and FourPhonon 1.3, with our own scripts for the force constants", "known_error": "In our test of r²SCAN near 300 K on 44 crystals that are bonded in three dimensions, it lay typically 13% above single crystals' measured values and 50% above polycrystals', and one in ten was off by a factor of 2. None of those was a metal or a magnet, or held hydrogen."}, "notes": ["The crystal is taken as perfectly ordered, and any mixing of its elements on one kind of site, as in a solid solution, would usually lower the conductivity, and greatly if their masses differ widely.", "The conductivity is a mean over directions, for the perfect lattice as it is at 0 K, whether or not that survives to this temperature.", "The force constants were fitted to the forces in 32 randomly displaced supercells, with Born charges found by perturbation theory with PBEsol+U, on the crystal as relaxed in that, with a U of 2.4 eV on V.", "The strongest bonds set the cubic forces' share, which says little of a loosely held atom.", "The carriers' medians are weighted by the heat that each mode carries, and that of the free path needn't be the product of the other two. These medians follow whichever modes still carry the heat, so more scattering can raise them.", "Branches are counted from the lowest at each wavevector.", "The phonons' mesh has 882 wavevectors, and a listed mode's share of the heat is that of all its equivalent wavevectors together. The modes nearest Γ also stand for the longer waves that the mesh misses, so their shares, and those of the lowest frequencies, depend on the mesh.", "Tunnelling between branches is in the conductivity, and is left out of the shares of the heat and of the medians.", "The grains' walls are taken to scatter every phonon. The values by axis within one grain have the bulk crystal's tunnelling.", "An element's sites are numbered in the order in which the structure lists them.", "The heat capacity and the diffusivity too are the vibrations' alone.", "Wavevectors q are in the reciprocal axes of the conventional cell.", "The remaining notes are on the crystal's structure and ground state.", "A non-collinear magnetic order, of which none was calculated, may be lower.", "In our tests on oxides, the gap in r²SCAN with a U missed measured ones by 0.5 eV on average, and was about as often too wide as too narrow.", "r²SCAN+U can choose the wrong magnetic order, or give one to a crystal that really has none."], "caution": "The crystal's structure or ground state is in some doubt; see the notes after the results.", "values": {"conductivity_W_per_m_K": 33, "conductivity_by_axis_W_per_m_K": {"a": 33, "b": 33, "c": 34}, "isotopically_pure_conductivity_W_per_m_K": 35, "conductivity_in_100_nm_grains_W_per_m_K": 18, "conductivity_by_axis_within_one_100_nm_grain_W_per_m_K": {"a": 18, "b": 18, "c": 18}, "frequency_below_which_heat_is_carried_in_100_nm_grains_cm-1": {"50%": 200, "90%": 357}, "percent_of_heat_by_the_lowest_three_branches_in_100_nm_grains": 64, "lattice_thermal_diffusivity_mm2_per_s": 10, "isochoric_heat_capacity_MJ_per_m3_K": 3.27, "heat_carriers": {"median_free_path_nm": 71, "median_speed_km_per_s": 5.4, "median_lifetime_ps": 11, "percent_of_heat_capacity_that_carries_half_the_heat": 0.97}, "frequency_below_which_heat_is_carried_cm-1": {"50%": 134, "90%": 322}, "percent_of_heat_by_frequency_cm-1": {"0 to 50": 11, "50 to 100": 27, "100 to 150": 16, "150 to 200": 16, "200 to 250": 12, "250 to 300": 5, "300 to 350": 7, "350 to 400": 3, "over 400": 3}, "percent_of_heat_by_branch": {"1": 17, "2": 46, "3": 16, "4": 3, "5": 1, "6": 1, "7 to 30": 16}, "modes_that_carry_the_most_heat": [{"branch": 2, "at": "q = (1/7, 0, 0)", "equivalent_wavevectors": 4, "frequency_cm-1": 41, "speed_km_per_s": 5.7, "lifetime_ps": 290, "percent_of_heat": 9.6}, {"branch": 2, "at": "q = (1/7, 1/7, 0)", "equivalent_wavevectors": 4, "frequency_cm-1": 58, "speed_km_per_s": 5.7, "lifetime_ps": 150, "percent_of_heat": 4.4}, {"branch": 2, "at": "q = (0, 0, 1/9)", "equivalent_wavevectors": 2, "frequency_cm-1": 50, "speed_km_per_s": 5.7, "lifetime_ps": 190, "percent_of_heat": 4.1}, {"branch": 1, "at": "q = (0, 0, 1/9)", "equivalent_wavevectors": 2, "frequency_cm-1": 50, "speed_km_per_s": 5.7, "lifetime_ps": 190, "percent_of_heat": 4.1}, {"branch": 2, "at": "q = (1/7, 0, 1/9)", "equivalent_wavevectors": 8, "frequency_cm-1": 65, "speed_km_per_s": 5.7, "lifetime_ps": 42, "percent_of_heat": 2.7}, {"branch": 3, "at": "q = (1/7, 0, 1/9)", "equivalent_wavevectors": 8, "frequency_cm-1": 103, "speed_km_per_s": 8.9, "lifetime_ps": 11, "percent_of_heat": 1.8}, {"branch": 2, "at": "q = (2/7, 0, 0)", "equivalent_wavevectors": 4, "frequency_cm-1": 81, "speed_km_per_s": 5.5, "lifetime_ps": 74, "percent_of_heat": 1.7}, {"branch": 3, "at": "q = (1/7, 1/7, 1/9)", "equivalent_wavevectors": 8, "frequency_cm-1": 122, "speed_km_per_s": 8.9, "lifetime_ps": 11, "percent_of_heat": 1.4}], "heat_capacity_weighted_anharmonic_linewidth_percent_of_frequency": 0.67, "cubic_forces_at_classical_thermal_displacements_percent_of_harmonic": 13, "four_phonon_percent_of_heat_carrying_phonons_scattering": 6, "tunnelling_percent_of_conductivity": 2}, "structure": {"cell": {"a": 6.692, "c": 4.237}, "sites": [["Mg", "8h", 0.1995, 0.3988, 0], ["V", "2a", 0, 0, 0], ["O", "2b", 0, 0, 0.5], ["O", "8h", 0.1035, 0.6944, 0]], "relaxed_in": "r²SCAN+U (U = 1 eV on V)", "starting_structure": "a calculated one from the Alexandria database"}, "ground_state": {"method": "r²SCAN+U", "program": "dft", "energy_above_hull_meV_per_atom": 12, "magnetic_order": "antiferromagnetic"}, "notes_on_the_results": {"notes": ["The forces are those of the antiferromagnetic state that was calculated, at 0 K. Its spins then have less symmetry than the crystal, so the fit averages the force constants over their domains, and misses the harmonic forces by 0.5%. Heat that the spins carry is left out, and so is their scattering of phonons. That scattering would lower the lattice's part, above all where the spins are disordered. In our test at 300 K, MnF₂, MnO and MnTe, and NiO and Fe₂O₃ with a U, came out at 0.7 to 1.4 times their measured conductivities, but Cr₂O₃ at 3.4 times.", "The conductivity would be 9% higher without four-phonon scattering, and 1% lower in the relaxation-time approximation.", "Our own correction for the longest sound waves, which phono3py's mesh samples poorly, gives 13% of the conductivity.", "Tunnelling isn't calculated again for the mean values without four-phonon scattering, with one isotope of each element and in grains, but is held at 0.54 W/(m K).", "By the fitted force constants, the lowest optical mode at Γ is 273 cm⁻¹, moving the atoms mostly along c, with 57% of its kinetic energy on V, 24% on Mg and 18% on O (13% on O1); and the lowest mode of the waves that double the cell, at q = (1/2, 1/2, 0), is 174 cm⁻¹, moving the atoms mostly perpendicular to c, with 45% of its kinetic energy on V, 29% on Mg and 25% on O (16% on O2).", "A separate calculation of its harmonic spectrum, by frozen waves, found no imaginary mode at its own wavevectors.", "The remaining notes are on the crystal's structure and ground state.", "The lowest calculated mixture of competing phases rests on the fitted energy of V, with which that metal's compounds are usually off by 0.1 eV for each of its atoms, and seldom by over 0.3. Alloys and other metal-rich compounds of V are left out in r²SCAN+U, and one of them might lower the mixture."]}, "run_times": {"this_property": ["Drawing of randomly displaced supercells: 4 s on 4 vCPUs (AMD EPYC).", "r²SCAN+U single point, 36 runs (spin-polarised): from 26 s (120 atoms, 4 k-points) to 2.8 min (200 atoms, 2×2×2 k-mesh) on 16 vCPUs (AMD EPYC), summing to 29 min.", "PBEsol+U single point (40 atoms, 3×3×3 k-mesh, spin-polarised): 9 s on 4 vCPUs (AMD EPYC).", "PBEsol+U single point (40 atoms, 96 k-points, spin-polarised): 9 s on 16 vCPUs (AMD EPYC).", "PBEsol+U relaxation (40 atoms, 3×3×3 k-mesh, spin-polarised, 5 steps): 7 s on 16 vCPUs (AMD EPYC).", "PBEsol+U single point with band energies, 2 runs (40 atoms, 96 k-points, spin-polarised): 12 s (bands at 3 k-points) and 21 s (bands at 43 k-points) on 16 vCPUs (AMD EPYC).", "PBEsol+U DFPT permittivity and Born charges with their ground state (40 atoms, 45 k-points, 96-point k-mesh for the field's response in a reduced basis, spin-polarised): 5.5 min on 32 vCPUs (AMD EPYC).", "phono3py and FourPhonon, phonon Boltzmann transport with three-phonon scattering and randomly sampled four-phonon processes, after a fit of force constants to given forces (10 atoms, 882 three-phonon q-points): 3.4 min on 16 vCPUs (Intel Xeon).", "Together these used 12 vCPU-hours."]}}